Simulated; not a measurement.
{"step": "Al(C2H5)3* → Al(C2H5)2* + C2H5*", "covered_by": "Cl*, 6 in the cell, or 6.4 a nm²", "face": "NiAl(110)", "about": "Part of a network of reactions for the thermal atomic layer deposition of NiAl on itself. The slab was cut from the crystal at rev-vdW-DF2's lattice (a = 2.881 Å), and is 6.2 Å thick, with its lowest 50% of atoms held and Al and Ni outermost. In rev-vdW-DF2 it had the lowest surface energy of 8 endings of 5 low-index faces that aren't polar, each in its smallest cell, at chemical potentials midway between those of the film's equilibria with its two neighbouring solids. In rev-vdW-DF2's tests of this slab with Cl, CO and an adatom, a finer k-mesh than the energies' moved an energy of adsorption by up to 0.02 eV (1.2%), a wider cell (where the site was the same) by 0.01 eV (1.1%), and more held layers by 0.04 eV (2.9%), where the percentages are of those energies' mean size.", "method": "Plane-wave PAW DFT in our DFT code. rev-vdW-DF2 made the structures and vibrations, from starts that learned potentials proposed, and r²SCAN+rVV10, optB88-vdW and RPBE are single points on those structures. optB88-vdW is close kin to rev-vdW-DF2, so their agreement shows little. RPBE has no dispersion, so it binds large fragments too weakly, to the slab and to each other. A star marks what is adsorbed. Energies are electronic, with no zero-point energy unless they say so. PET-MAD ran with D3 dispersion. The slab is Al32Ni32, with its lowest 32 atoms held, in a cell of 0.94 nm² by 25 Å, with a dipole correction. Its k-mesh is 2×2 shifted for structures and 3×3 for energies, which are extrapolated from a Gaussian smearing of 0.2 eV. Each energy had a search for lower electronic states. rev-vdW-DF2's also tested for a magnet, and the other methods have spin only where it found one. In a bond or a structure the slab's atoms are marked (s) and the layer's (l), and z is from the slab's highest atom under the layer alone. Atoms count as bonded within 1.22 times the sum of their covalent radii plus 0.1 Å, and hollows of different stacking aren't told apart. Wavenumbers are with the slab held still, so by the reduced mass the stretch of a bond to one of its atoms is too low, by up to about half where that atom is much the lighter. The layer is held still too, so the stretch of a heavy atom's bond to one of its light atoms can be several times too low. The layer's copies are spectators, and whatever the equation names is added to them. Every structure has that same count, which stay whole on the slab but are arranged anew, and its energy is taken against the layer alone, as its own search arranged it, which needn't be the lowest way. What is added can squeeze the spectators into the rest of a small cell, which can cost more than on a wide face at this coverage. Only a metal atom that is added, bare or in a complex, may bond to spectators, and not if one of its ligands is their like. Any other bond to one counts as another species, and so as another step. Whether such a layer would form, or last at a process's temperature, isn't tested here. Each reactant and product is at its lowest found, in a cell of its own with the whole layer. But Al(C2H5)3* was sought by landing the free molecule, so a lower form may lie behind a barrier. A path may pass through such a form, and the values still count from the given one.", "the_layer_alone_in_rev-vdW-DF2": {"copies_by_their_bonds": {"Cl to 2 Al and 1 Ni": 4, "Cl to 1 Al and 1 Ni": 2}}, "search": "The learned potential PET-MAD began 18 scans and 40 guesses with the bonds half made, tried tops in 64 further arrangements of the spectators, and refined the lowest. DFT tried 3 of its lowest paths, and a lower one may exist. Moves between sites, of the spectators too, are taken to be faster than the step.", "known_errors": ["Against 15 barriers of small molecules on Ru, Rh, Ir and NiAl, derived from measurements (three are those of functionals that match molecular beams, one of them RPBE), the mean absolute error was 0.41 eV (46% of the mean size) in rev-vdW-DF2, 0.50 (55%) in r²SCAN+rVV10, 0.35 (39%) in optB88-vdW and 0.16 (18%) in RPBE. On average rev-vdW-DF2 put the 7 from the gas 0.56 eV (77%) too low, the 5 splittings on the surface 0.29 eV (31%) too low and the 3 recombinations 0.28 eV (22%) too high. In rev-vdW-DF2, 29 differences between them of over 0.2 eV (0.87 on average) were 58% off, and 86% had the right sign. So rev-vdW-DF2 missed our pass mark (0.2 eV and 25%, with differences under 50% off and 85% right in sign). RPBE met it. Trends between faces are barely tested. No measured case had a halogen, a precursor or a large ligand, or was on Mo or a silicide.", "In all 26 whole reactions that were checked against tabulated enthalpies (of metal halides, carbonyls and RuO₄), all four methods put the way from the gaseous precursor to the film too far uphill, by a mean 1.6 to 1.9 eV a molecule (47% to 57% of the mean size). Their spread doesn't show this error, and how it's shared among the steps is unknown.", "That check is of clean faces. Among spectators only two values were checked, water's binding among O on Ru and CO's barrier to burning among O on Rh (with 0.44 of a layer, against the measured 0.5), and the mean absolute error was 0.18 eV (20% of the mean size) in rev-vdW-DF2, 0.33 (37%) in r²SCAN+rVV10, 0.18 (21%) in optB88-vdW and 0.27 (30%) in RPBE. These are too few for a pass.", "A lower arrangement may exist. A fragment that is no step's reactant has seldom had such a start.", "Of 161 random states and tops on covered faces, a search twice as long from another seed found one lower by over 0.1 eV for 29 (18%), by 1.12 eV at most, and only a higher one for 25. It found one for 1 of the 2 that had none.", "In 14 random cases with no spin in the narrower cells, VASP's r²SCAN+rVV10 gave the saddles' heights over their two ends within 0.008 eV of this program's on average (1.0% of their mean size), and 0.04 eV at worst."], "outcome": "The top is a saddle that was converged on DFT's forces, with a negative curvature along its mode. DFT relaxations from its two sides gave the structures before and after it. Those could stop at 0.05 eV/Å, so either may be a shelf and no true minimum.", "top_above_the_reactants_eV": {"covered": {"rev-vdW-DF2": 0.12, "r²SCAN+rVV10": 0.05, "optB88-vdW": 0.23, "RPBE": 0.87, "range": "0.82 eV, 258% of their mean size (0.18 eV without RPBE)"}, "clean": {"r²SCAN+rVV10": 0.19, "optB88-vdW": 0.27, "RPBE": 0.26}}, "top_above_the_free_molecule_eV": {"covered": {"rev-vdW-DF2": -0.65, "r²SCAN+rVV10": -0.8, "optB88-vdW": -0.74, "RPBE": 1.46, "range": "2.26 eV, 248% of their mean size (0.15 eV without RPBE)", "signs": "differ, but only by RPBE's"}, "clean": {"r²SCAN+rVV10": -1.18, "RPBE": 0.42}}, "rise_of_the_top_from_the_clean_face_eV": {"r²SCAN+rVV10": 0.38, "optB88-vdW": 0.24, "RPBE": 1.04, "signs": "agree"}, "entrance": "PET-MAD pressed the molecule through the layer onto the slab and lifted it off in several ways, and DFT relaxed only the highest point of the lowest one or two, with the height of its centre held and springs that keep its bonds from stretching far, which can raise it. A point whose layer then moved by over 0.8 Å is passed over, so the easiest way in may be lower. It lay 2.3 Å from the slab, and at -0.44 eV against the free molecule in rev-vdW-DF2. So no clear barrier over the gas was seen, but the potential may hide one further in. The layer moved by up to 0.7 Å in that relaxation, so a point further in may lie higher.", "rates": {"about": "By transition-state theory, at kT/h over the highest in free energy of the top and the two sides, with no tunnelling, diffusion or count of equivalent paths. Where two fragments meet, a constant is per site, and is to be multiplied by both coverages. The adsorbate's atoms vibrate harmonically on a rigid slab, with imaginary modes and those under 50 cm⁻¹ raised to that, which understates the entropy of what is loosely bound. They leave out the layer's own vibrations and the entropy of its arrangements. The products apart have no energy here, so no rise to them is counted.", "°C": [200, 300, 400], "forward": {"rev-vdW-DF2_zero_point_change_to_the_top_eV": 0.03, "rev-vdW-DF2_prefactor_over_the_top_at_300_°C_per_s": "4.4e+11", "log10_rate_constant_per_s": {"rev-vdW-DF2": [10.1, 10.3, 10.5], "r²SCAN+rVV10": [10.8, 10.9, 11.0], "optB88-vdW": [9.0, 9.4, 9.8], "RPBE": [2.1, 3.8, 4.9], "range": [8.7, 7.1, 6.1], "range_without_RPBE": [1.8, 1.5, 1.2]}}, "from_the_gas": {"about": "Of an ideal gas that is trapped at every collision, and then either leaves or takes this step, on 15 sites a nm². It assumes a free way to where the path begins, which may be a ready hole in the layer, so the real chance may be orders of magnitude lower.", "collisions_per_site_and_s_at_10_Pa": [7600.0, 6900.0, 6300.0], "log10_chance_per_collision_if_the_way_in_is_free": {"rev-vdW-DF2": [-1.1, -2.0, -2.7], "r²SCAN+rVV10": [-0.1, -0.7, -1.5], "optB88-vdW": [-0.3, -1.2, -2.0], "RPBE": [-23.5, -20.6, -18.5], "range": [23.4, 19.9, 17.0], "range_without_RPBE": [1.0, 1.3, 1.2]}}}, "in_rev-vdW-DF2": {"apart": {"Al(C2H5)3*": "no bond to the slab; Al to a spectator's Cl"}, "along_the_path": {"before": {"eV_against_the_top_on_the_structures_mesh": -0.05, "parting_Al1–C9_Å": 2.13, "bonded": "Al to 2 Al and 1 Ni; C to 1 Al"}, "top": {"eV_against_the_top_on_the_structures_mesh": 0.0, "parting_Al1–C9_Å": 2.54, "bonded": "Al to 2 Al and 1 Ni; C to 1 Al"}, "after": {"eV_against_the_top_on_the_structures_mesh": -0.17, "parting_Al1–C9_Å": 3.57, "bonded": "Al to 1 Al and 2 Ni; C to 1 Al; Al to a spectator's Cl"}}, "at_the_top": {"bonds_to_the_slab_Å": {"Al1–Ni(s)": [2.44], "Al1–Al(s)": [2.92, 2.96], "C9–Al(s)": [2.11]}, "own_bonds_Å": {"Al1–C2": 2.03, "C2–C5": 1.54, "Al1–C9": 2.54, "C9–C12": 1.53, "Al1–C16": 2.0, "C16–C19": 1.54}, "bader_charge_e": -0.02, "bader_charges_e": {"Al1": 2.07, "C2": -0.67, "C5": 0.03, "C9": -0.7, "C12": 0.03, "C16": -0.64, "C19": 0.03}, "work_function_eV": {"the_layer_alone": 5.08, "with_it": 4.71}, "wavenumbers_cm-1": "13i 47 73 82 93 104 121 138 151 169 190 199 214 222 245 271 277 332 369 479 493 566 597 615 874 901 903 927 940 946 958 980 986 1155 1163 1171 1197 1218 1222 1353 1358 1361 1379 1386 1396 1437 1441 1443 1447 1451 1456 2847 2888 2899 2910 2915 2923 2927 2968 2972 2973 2979 2993 3002 3020 3053", "to_the_nearest_spectators_Å": ["H13–Cl(l) 2.62", "H3–Cl(l) 2.62", "H10–Cl(l) 2.66"], "structure_Å": "Al1 0.00 0.00 2.19; C2 -1.91 -0.20 2.85; H3 -2.47 0.74 2.76; H4 -2.47 -0.93 2.24; C5 -1.96 -0.71 4.31; H6 -1.49 -1.70 4.41; H7 -1.44 -0.03 5.00; H8 -3.00 -0.79 4.66; C9 0.10 2.52 2.53; H10 0.74 3.40 2.33; H11 0.89 1.83 2.92; C12 -0.84 2.89 3.68; H13 -1.48 3.74 3.41; H14 -1.50 2.07 3.99; H15 -0.25 3.20 4.56; C16 1.36 -0.67 3.49; H17 2.25 -1.05 2.97; H18 0.87 -1.57 3.92; C19 1.80 0.26 4.63; H20 0.94 0.69 5.18; H21 2.43 -0.26 5.36; H22 2.40 1.11 4.25; Al(s) -1.92 0.01 -0.06; Al(s) -0.26 2.33 0.46; Ni(s) 0.52 0.02 -0.19; Cl(l) -1.42 5.79 1.78; Cl(l) -3.52 2.93 1.77; Cl(l) 3.29 3.16 1.61"}}, "notes": ["Al(C2H5)3* is bound differently on the clean face (Al to 2 Al and 2 Ni; C to 1 Al), so the two faces' values are of unlike states.", "In RPBE the reactant lies above the free molecule at this structure, so barriers and rates from that state mean little there."], "doubts": ["Some of these results are doubtful; see the notes after them."], "notes_on_the_results": {"doubts": ["On PET-MAD 8 of 56 starts of Al(C2H5)3* broke up, so it may split where it reaches the slab, as most of those starts put it in a ready hole in the layer. Its state is only the lowest that stayed whole."]}, "run_times": ["a search for a fragment's layers with the learned potential PET-MAD (80 atoms): 1,263 s on 16 vCPUs (AMD EPYC).", "anneals by molecular dynamics, and relaxations with a learned potential, and not DFT (70 atoms): 106 s on one shared H100.", "relaxations with a learned potential, and not DFT (70 atoms): 1 s on one shared H100.", "rev-vdW-DF2 relaxation of a slab in our DFT code, 5 runs (70 atoms): 39 to 58 s each on 16 vCPUs (AMD EPYC).", "rev-vdW-DF2 single point on a slab in our DFT code, with a search for lower electronic states, 4 runs (70 to 92 atoms): 18 to 557 s each on 16 vCPUs (AMD EPYC, Intel Xeon).", "a search for a fragment's poses with the learned potential PET-MAD (86 atoms): 946 s on 16 vCPUs (AMD EPYC).", "a search for a step's saddles with the learned potential PET-MAD, 2 runs (86 to 92 atoms): 812 to 2,090 s each on 16 vCPUs (AMD EPYC).", "a search for a fragment's poses among spectators with the learned potential PET-MAD (92 atoms): 833 s on 16 vCPUs (Intel Xeon).", "rev-vdW-DF2 search for a saddle and its ends in our DFT code, with the learned potential PET-MAD choosing the steps (92 atoms): 1,679 s on 16 vCPUs (Intel Xeon).", "r²SCAN+rVV10 single point on a slab in our DFT code, with a search for lower electronic states, 2 runs (70 to 92 atoms): 116 to 151 s each on 16 vCPUs (AMD EPYC, Intel Xeon).", "optB88-vdW single point on a slab in our DFT code, with a search for lower electronic states, 2 runs (70 to 92 atoms): 204 to 215 s each on 16 vCPUs (Intel Xeon).", "RPBE single point on a slab in our DFT code, with a search for lower electronic states, 2 runs (70 to 92 atoms): 19 to 92 s each on 16 vCPUs (AMD EPYC, Intel Xeon).", "rev-vdW-DF2 force constants of an adsorbate by finite differences in our DFT code, 4 runs (92 atoms): 370 to 715 s each on 16 vCPUs (AMD EPYC, Intel Xeon)."]}